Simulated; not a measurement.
{"formula": "Na6ZnBr6Cl2", "space_group": "Fm-3m", "property": "spin–orbit splittings at the band edges", "method": {"name": "r²SCAN with spin–orbit coupling", "program": "dft", "known_error": "In our tests on 11 semiconductors with no atom heavier than tellurium, r²SCAN's split-off energies were typically 5% under the measured ones (in Carrier and Wei, arXiv:cond-mat/0403409), while its gaps are usually too narrow, and its spin splittings have had only one test against measurement (Sakano et al., arXiv:1205.3005)."}, "notes": ["The bands, and so the gap, were made self-consistent with spin–orbit coupling, with no atom moved.", "The crystal has an inversion, which with time reversal keeps every level twofold, so no band's spins are split.", "The remaining notes are on the crystal's structure and ground state.", "The gap of a halide in r²SCAN+rVV10 is typically 25 to 35% too narrow, by our tests."], "values": {"r²SCAN_gap_without_the_coupling_eV": 4.06, "r²SCAN_gap_with_the_coupling_eV": 4.0, "valence_top_at": "Γ", "conduction_bottom_at": "Γ", "valence_spin_splitting_meV": 0, "valence_spin_splitting_coefficient_α_eV_Å": 0, "conduction_spin_splitting_meV": 0, "conduction_spin_splitting_coefficient_α_eV_Å": 0}, "structure": {"cell": {"a": 11.497}, "sites": [["Na", "24d", 0, 0.25, 0.25], ["Zn", "4a", 0, 0, 0], ["Br", "24e", 0.2305, 0, 0], ["Cl", "8c", 0.25, 0.25, 0.25]], "relaxed_in": "r²SCAN+rVV10", "starting_structure": "a calculated one, made by putting other elements into a structure from the Materials Project or the Crystallography Open Database and relaxing it with the learned potential PET-OMat"}, "ground_state": {"method": "r²SCAN+rVV10", "program": "dft", "energy_above_hull_meV_per_atom": 25, "magnetic_order": "none"}, "notes_on_the_results": {"notes": ["Without the coupling, neither edge is a threefold level that lies clear of the other bands, so no split-off energy is given."]}, "run_times": {"this_property": ["r²SCAN single point, 2 runs (15 atoms): 7 s (3×3×3 k-mesh) and 10 s (5×5×5 k-mesh) on 4 vCPUs (Intel Xeon).", "r²SCAN single point with band energies, 2 runs (15 atoms, 3×3×3 k-mesh): 6 s (bands at 2 k-points) and 14 s (bands at 22 k-points) on 4 vCPUs (Intel Xeon).", "r²SCAN+SOC single point with band energies (15 atoms, 3×3×3 k-mesh, with a search for the band edges over many further k-points): 7 s on 16 vCPUs (Intel Xeon).", "Together these used 4.3 vCPU-minutes."]}}